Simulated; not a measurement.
{"formula": "Cs3La2DySe6", "space_group": "C2/m", "property": "electric field gradients and quadrupole couplings", "method": {"name": "r²SCAN+rVV10", "program": "our DFT code", "known_error": "In our tests on 74 crystals, 83 quadrupole couplings of various elements lay typically 10% from the measured ones, and within 25% four times in five, though small ones can be far off."}, "notes": ["The gradients are for atoms at rest. Vzz is the tensor's principal value of largest size. A coupling is the size of eQVzz/h, for the isotope's tabulated quadrupole moment Q (Stone, IAEA, INDC(NDS)-0833, 2021). A site's number counts its element's sites in the structure's order.", "Any hyperfine field from the 4f moments of Dy is left out.", "The remaining notes are on the crystal's structure and ground state.", "Dy is calculated as trivalent, with its 4f electrons held in the core, so their moment and levels are left out. Its PAW file is pslibrary's, regenerated with an added f projector that was set by agreement with VASP.", "The gap in r²SCAN+rVV10 is usually too narrow, but the 4f levels that are left out, above all Pr's and Tb's, can really lie inside a wide gap, and make the real one narrower still."], "structure": {"cell": {"a": 7.57, "b": 13.111, "c": 8.693, "beta": 106.88}, "sites": [["Cs", "2a", 0, 0, 0], ["Cs", "4g", 0, 0.3307, 0], ["La", "4h", 0, 0.1664, 0.5], ["Dy", "2d", 0, 0.5, 0.5], ["Se", "4i", 0.2432, 0, 0.6917], ["Se", "8j", 0.2239, 0.3396, 0.6904]], "relaxed_in": "r²SCAN+rVV10", "starting_structure": "a calculated one from the Alexandria database"}, "values": {"sites": {"Cs1": {"Vzz_1e21_V_per_m2": -13.0, "asymmetry": 0.01, "isotope": "133Cs", "quadrupole_coupling_size_MHz": 1.08, "highest_NQR_line_MHz": 0.231}, "Cs2": {"Vzz_1e21_V_per_m2": -12.8, "asymmetry": 0.02, "isotope": "133Cs", "quadrupole_coupling_size_MHz": 1.06, "highest_NQR_line_MHz": 0.227}, "La": {"Vzz_1e21_V_per_m2": 5.04, "asymmetry": 0.04, "Vzz_axis": "at 58° to its shortest bond (to Se)", "isotope": "139La", "quadrupole_coupling_size_MHz": 25.1, "highest_NQR_line_MHz": 5.38}, "Dy": {"Vzz_1e21_V_per_m2": null}, "Se1": {"Vzz_1e21_V_per_m2": 2.0, "asymmetry": 0.3}, "Se2": {"Vzz_1e21_V_per_m2": 1.92, "asymmetry": 0.24}}}, "ground_state": {"method": "r²SCAN+rVV10", "program": "our DFT code", "energy_above_hull_meV_per_atom": 7, "magnetic_order_without_4f_moments": "none"}, "notes_on_the_results": {"notes": ["In 10²¹ V/m², Vzz comes out as +2.4 (asymmetry 0.17) at Dy. That isn't given as a value, since the 4f electrons are frozen as a round shell, which leaves out their own gradient."]}, "run_times": {"this_property": ["Our DFT code, r²SCAN+rVV10 single point with electric field gradients (12 atoms, 100 k-points): 19 s on 16 vCPUs (Intel Xeon)."]}}